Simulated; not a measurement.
{"formula": "Sr2YAg5S6", "space_group": "C2/m", "property": "elastic stiffness", "method": {"name": "r²SCAN, from the stresses under strains of about 1% with the atoms relaxed, at 0 K", "program": "dft", "known_error": "In our tests of r²SCAN on semiconductors and insulators without moments, the bulk modulus was typically 6% from the measured one (167 crystals), and the shear modulus 4%, mostly too high (57)."}, "notes": ["The constants are the independent ones, in Voigt's notation, with x along a and y in the plane of a and b.", "The first three moduli are a polycrystal's, as Hill's means of Reuss's and Voigt's bounds, and they give the sound speeds and the Debye temperature. The hydrostatic bulk modulus is a single crystal's, in the limit of zero pressure. The minimum conductivity is Cahill's estimate of what vibrations alone would carry in the same solid fully disordered, at high temperature, and isn't the crystal's.", "An elastically stable crystal can still have unstable vibrations.", "The remaining notes are on the crystal's structure and ground state.", "r²SCAN puts Cu's and Ag's filled d levels too high, so such a compound's gap is typically 0.6 to 1.1 eV too narrow, and can close."], "values": {"bulk_modulus_GPa": 61.9, "shear_modulus_GPa": 20.9, "young_modulus_GPa": 56.3, "poisson_ratio": 0.35, "elastically_stable": true, "elastic_constants_GPa": {"C11": 93.9, "C12": 41.6, "C13": 48.2, "C22": 99.7, "C23": 38.6, "C33": 111, "C44": 8.6, "C55": 26.1, "C66": 25.8, "C15": 7.8, "C25": -2.9, "C35": 7.2, "C46": 4.0}, "density_g_per_cm3": 5.34, "hydrostatic_bulk_modulus_GPa": 61.5, "bulk_modulus_bounds_GPa": [61.5, 62.4], "shear_modulus_bounds_GPa": [17.9, 23.8], "universal_anisotropy_index": 1.7, "bulk_over_shear_modulus": 2.97, "young_moduli_along_x_y_z_GPa": [64.3, 75.9, 81.8], "linear_compressibilities_along_x_y_z_per_TPa": [5.97, 5.69, 4.59], "longitudinal_sound_speed_km_per_s": 4.1, "transverse_sound_speed_km_per_s": 1.98, "mean_sound_speed_km_per_s": 2.22, "debye_temperature_K": 236, "minimum_lattice_thermal_conductivity_W_per_m_K": 0.57}, "structure": {"cell": {"a": 13.724, "b": 4.048, "c": 11.226, "beta": 96.6}, "sites": [["Ag", "2a", 0, 0, 0], ["Ag", "4i", 0.0122, 0, 0.2509], ["Ag", "4i", 0.3479, 0, 0.0415], ["Sr", "4i", 0.2568, 0, 0.6953], ["Y", "2d", 0, 0.5, 0.5], ["S", "4i", 0.1289, 0, 0.4504], ["S", "4i", 0.1579, 0, 0.1135], ["S", "4i", 0.3998, 0, 0.271]], "relaxed_in": "r²SCAN", "starting_structure": "a calculated one, made by putting other elements into a structure from the Materials Project or the Crystallography Open Database and relaxing it with the learned potential PET-OMat"}, "ground_state": {"method": "r²SCAN", "program": "dft", "energy_above_hull_meV_per_atom": 0, "magnetic_order": "none"}, "run_times": {"this_property": ["r²SCAN relaxation in a fixed cell for the elastic constants, 4 runs (14 atoms, 80 k-points): from 32 s (4 steps) to 50 s (5 steps) on 4 vCPUs (Intel Xeon), summing to 2.5 min.", "r²SCAN relaxation in a fixed cell for the elastic constants, 5 runs (14 atoms, 80 k-points): from 21 s (4 steps) to 25 s (5 steps) on 16 vCPUs (AMD EPYC), summing to 2.0 min.", "Together these used 41 vCPU-minutes."]}}